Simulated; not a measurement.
{"formula": "PbMgF6", "space_group": "R-3", "property": "electronic permittivity and Born charges", "method": {"name": "HSE06 perturbation theory, with the ions held, on the structure from r²SCAN", "program": "dft", "known_error": "In our tests of HSE06 on 19 crystals without moments, the electronic permittivity was typically 2% from the measured one, and at worst 35% too low."}, "notes": ["The indices and the reflectance, at normal incidence, hold well below the gap and above the vibrations, and the polarisability is by Clausius and Mossotti's relation. A single permittivity is a mean over directions, and the single index and the reflectance follow from the mean electronic permittivity. The principal indices are listed lowest first, and the birefringence is their spread.", "Tensors have x along a and y in the plane of a and b, and a Born tensor is that of the atom at its site's listed position, with a row for each direction of the field.", "The structure's stability wasn't tested in HSE06.", "The values leave out spin–orbit coupling.", "The remaining notes are on the crystal's structure and ground state.", "The gap of a halide in r²SCAN is typically 25 to 35% too narrow, by our tests."], "caution": "The crystal's structure or ground state is in some doubt; see the notes after the results.", "structure": {"cell": {"a": 5.185, "c": 14.162}, "sites": [["Pb", "3a", 0, 0, 0], ["Mg", "3b", 0, 0, 0.5], ["F", "18f", 0.0093, 0.3714, 0.2482]], "relaxed_in": "r²SCAN", "starting_structure": "a measured one from the Crystallography Open Database"}, "values": {"electronic_permittivity": 2.21, "refractive_index": 1.49, "principal_refractive_indices": [1.484, 1.484, 1.49], "birefringence": 0.006, "reflectance_below_the_gap": 0.038, "electronic_polarisability_Å3_per_formula_unit": 7.53, "electronic_permittivity_tensor": [[2.2, 0, 0], [0, 2.2, 0], [0, 0, 2.22]], "born_charges_e": [{"site": "Pb", "mean": 3.8, "tensor": [[3.82, -0.12, 0], [0.12, 3.82, 0], [0, 0, 3.76]]}, {"site": "Mg", "mean": 2.32, "tensor": [[2.24, 0.39, 0], [-0.39, 2.24, 0], [0, 0, 2.48]]}, {"site": "F", "mean": -1.02, "tensor": [[-1.21, -0.23, 0.43], [-0.14, -0.81, 0.17], [0.4, 0.19, -1.04]]}]}, "ground_state": {"method": "r²SCAN", "program": "dft", "energy_above_hull_meV_per_atom": 0, "magnetic_order": "none"}, "notes_on_the_results": {"notes": ["The remaining notes are on the crystal's structure and ground state.", "Learned potentials relaxed some other structures of this formula and put them higher, and DFT didn't calculate them, so one may still be lower."]}, "run_times": {"this_property": ["HSE06 single point (8 atoms, 25 k-points): 6 s on 16 vCPUs (AMD EPYC).", "HSE06 DFPT permittivity and Born charges with their ground state (8 atoms, 25 k-points, further k-points of its own for the field's response): 17 s on 16 vCPUs (AMD EPYC).", "Together these used 6.1 vCPU-minutes."]}}